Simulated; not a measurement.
{"formula": "LaAu2Sn2", "space_group": "P2_1/m", "property": "Bader charges", "method": {"name": "r²SCAN, with Bader's analysis of the density", "program": "our DFT code", "known_error": "In our tests on over 100 crystals, our DFT code's and VASP's mean charges of an element differed by 0.01 e in the median, and by about 0.3 e at most, in perchlorates, where our DFT code's match a calculation with all the electrons."}, "notes": ["Sites are numbered by element in the order of the structure's list, and are given only where an element's atoms differ by 0.05 e or more.", "A Bader charge is not an oxidation state: in a salt it's usually smaller, and in an alloy it also counts how the atoms share the space.", "Our own script averages the atoms' charges, and gives any maximum of the density on a bond between two like atoms of a non-metal or metalloid to those atoms.", "Electrons between the atoms, as in an electride, count as an atom's unless the density has a maximum there.", "The values leave out spin–orbit coupling."], "structure": {"cell": {"a": 4.692, "b": 4.7, "c": 11.116, "beta": 91.18}, "sites": [["La", "2e", 0.2433, 0.25, 0.2382], ["Au", "2e", 0.198, 0.25, 0.6377], ["Au", "2e", 0.8038, 0.25, 0.0058], ["Sn", "2e", 0.3009, 0.25, 0.8736], ["Sn", "2e", 0.7179, 0.25, 0.495]], "relaxed_in": "r²SCAN", "starting_structure": "a calculated one from the Alexandria database"}, "values": {"mean_charges_e": {"La": 1.62, "Au": -1.06, "Sn": 0.24}, "charges_of_unlike_sites_e": {"Au1": -1.17, "Au2": -0.94, "Sn1": 0.28, "Sn2": 0.21}, "mean_basin_volumes_Å3": {"La": 24.3, "Au": 26.1, "Sn": 23.0}}, "ground_state": {"method": "r²SCAN", "program": "our DFT code", "energy_above_hull_meV_per_atom": 0, "magnetic_order": "none"}, "run_times": {"this_property": ["Our DFT code, r²SCAN single point with Bader charges (10 atoms, 384 k-points): 18 s on 16 vCPUs (AMD EPYC)."]}}